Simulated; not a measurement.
{"formula": "C8H7CoN3OS2", "space_group": "P-1", "property": "relaxed structure and formation energy", "method": {"name": "r²SCAN+rVV10", "program": "dft", "known_error": "On molecular and organic crystals with hydrogen in our tests, none with a Hubbard U, it put 14 formation energies 0.1 eV per atom below their measured enthalpies, and made volumes 5% too small, on average. Its competing phases and elements may have used any of our builds. Put on one zero, their energies agreed within 0.13 meV per atom in nine of ten, but about one magnetic run in fifty ended in another state."}, "notes": ["The hull is built from a list of measured and predicted phases of these elements, in the same method. Most of those were relaxed by a learned potential and then loosely by DFT, which in a few left the potential's cell as it was.", "In our tests the cohesive energies of 22 transition metals missed by 0.4 eV per atom on average, and a compound carries its elements' errors in proportion.", "The formation energy leaves out zero-point energy, which matters with so much hydrogen.", "An organic compound can lie far above the hull and still keep, since its bonds change only over high barriers.", "The groups are judged by their atoms' distances, and leave out bonds to metals.", "A label such as C1 counts that element's sites, in the structure's order.", "Our list of phases has no other structure of this formula, so none was compared.", "Its gap is called direct or indirect in the zone of the magnetic cell, which is twice as large as the crystal's primitive cell and folds its bands.", "Without a U, the gap in r²SCAN+rVV10 of a compound with moments on an open d shell can be several times too narrow.", "r²SCAN+rVV10 can choose the wrong magnetic order, or give one to a crystal that really has none."], "caution": "Some of these results are doubtful; see the notes after them.", "values": {"formation_energy_eV_per_atom": -0.02, "energy_above_hull_meV_per_atom": 324, "cohesive_energy_eV_per_atom": 4.86, "band_gap_eV": 1.45, "gap_is_direct": true, "least_direct_gap_eV": 1.45, "density_g_per_cm3": 1.82, "volume_Å3_per_atom": 11.77, "magnetic_order": "antiferromagnetic", "kind_of_order_is_decided_in_this_method": true, "net_moment_μB_per_formula_unit": 0.0, "covalent_groups_of_non_metals_per_formula_unit": {"C6H7NO": 1, "CNS": 2}, "dimensions_of_bonding": 2, "is_polar": false, "nearest_neighbours_Å": {"C–H": 1.08, "C–N": 1.17, "O–N": 1.34, "C–C": 1.38, "C–S": 1.63, "Co–N": 1.99}, "neighbours": {"Co": "2 N at 1.99 Å, 2 O at 2.10 and 2.14 Å and 2 S at 2.57 and 2.58 Å [CoN₂O₂S₂ octahedron, angles 74 to 103°]", "C1 and C4": "1 H at 1.08 Å, 1 N at 1.35 Å and 1 C at 1.38 Å (N–C–C 120°)", "C2 and C8": "1 N at 1.17 Å and 1 S at 1.63 Å (N–C–S 179 to 180°)", "C3 and C6": "1 H at 1.08 Å and 2 C at 1.38 to 1.40 Å (C–C–C 121°)", "C5": "3 C (2 at 1.40 and 1 at 1.49 Å)", "C7": "3 H at 1.09 Å and 1 C at 1.49 Å", "O": "1 N at 1.34 Å and 2 Co at 2.10 and 2.14 Å", "N1": "1 O at 1.34 Å and 2 C at 1.35 Å", "N2 and N3": "1 C at 1.17 Å and 1 Co at 1.99 Å (C–N–Co 157 to 165°)", "H1, H2, H3, H4, H5, H6 and H7": "1 C at 1.08 to 1.09 Å", "S1 and S2": "1 C at 1.63 Å and 1 Co at 2.57 to 2.58 Å (C–S–Co 101 to 105°)"}, "shortest_distances_of_other_pairs_Å": {"Co–Co": 3.39}, "lowest_mixture_of_other_formulas": [{"formula": "C", "share_of_atoms": 0.311}, {"formula": "NH4CH2O2N", "space_group": "Ibam", "share_of_atoms": 0.25, "formation_energy_eV_per_atom": -0.731, "structure_is_from": "the Materials Project"}, {"formula": "(NH4)2S", "space_group": "Fm-3m", "share_of_atoms": 0.167, "formation_energy_eV_per_atom": -0.377, "structure_is_from": "OQMD"}, {"formula": "C3H6N6", "space_group": "P2_1/c", "share_of_atoms": 0.151, "formation_energy_eV_per_atom": -0.23}, {"formula": "CoS2", "space_group": "Pa-3", "share_of_atoms": 0.068, "formation_energy_eV_per_atom": -0.504, "structure_is_from": "the Materials Project"}, {"formula": "Co3S4", "space_group": "Fd-3m", "share_of_atoms": 0.053, "formation_energy_eV_per_atom": -0.559, "structure_is_from": "the Materials Project"}], "energy_above_that_mixture_meV_per_atom": 324}, "measured": ["Measured at 298 K: a = 7.945 Å, b = 8.170 Å, c = 9.642 Å, α = 71.06°, β = 76.44° and γ = 72.69° (Zhang et al., Acta Crystallographica E, 2006; COD 2211475). The relaxed volume is 7.3% smaller. In the measured cell, the relaxed fractional coordinates put the farthest atom 0.83 Å from its measured place. One Co atom's nearest S in the measured crystal lies at 2.51 Å, and in the relaxed one those two lie 2.58 Å apart. One C atom's nearest N in the measured crystal lies at 1.15 Å, and in the relaxed one those two lie 1.17 Å apart. Either the calculation or the measurement may be at fault, since published coordinates are often much less sure than the cell.", "Measured: volume 12.69 Å³/atom (298 K, diffraction)."], "structure": {"cell": {"a": 7.673, "b": 8.238, "c": 10.302, "alpha": 61.61, "beta": 64.96, "gamma": 75.07}, "sites": [["Co", "2i", 0.1196, 0.1543, -0.0094], ["C", "2i", 0.0838, 0.7541, 0.3604], ["C", "2i", 0.1672, 0.5761, 0.8356], ["C", "2i", 0.1754, 0.6203, 0.4597], ["C", "2i", 0.2369, 0.6233, 0.1765], ["C", "2i", 0.2997, 0.4812, 0.4194], ["C", "2i", 0.3305, 0.4881, 0.2734], ["C", "2i", 0.3907, 0.3275, 0.5292], ["C", "2i", 0.4783, 0.0424, 0.1359], ["O", "2i", 0.0189, 0.8825, 0.1305], ["N", "2i", 0.1136, 0.7515, 0.2225], ["N", "2i", 0.1514, 0.4245, 0.8619], ["N", "2i", 0.3707, 0.0389, 0.8914], ["H", "2i", 0.0153, 0.1355, 0.6155], ["H", "2i", 0.1451, 0.6232, 0.5712], ["H", "2i", 0.253, 0.6361, 0.0626], ["H", "2i", 0.3826, 0.3581, 0.6235], ["H", "2i", 0.3171, 0.2007, 0.5855], ["H", "2i", 0.4264, 0.3852, 0.2346], ["H", "2i", 0.4595, 0.7051, 0.5338], ["S", "2i", 0.1914, 0.7855, 0.8008], ["S", "2i", 0.2683, 0.1562, 0.1726]], "relaxed_in": "r²SCAN+rVV10", "before_relaxation": {"source": "a measured one from the Crystallography Open Database", "space_group": "P-1", "cell": {"a": 7.945, "b": 8.17, "c": 9.642, "alpha": 71.06, "beta": 76.44, "gamma": 72.69}, "sites": [["Co", "2i", 0.1264, 0.1319, 0.0125], ["C", "2i", 0.0849, 0.736, 0.3581], ["C", "2i", 0.1408, 0.5314, 0.8534], ["C", "2i", 0.1719, 0.5924, 0.4577], ["C", "2i", 0.2737, 0.641, 0.1627], ["C", "2i", 0.3112, 0.4652, 0.4097], ["C", "2i", 0.3614, 0.4947, 0.2611], ["C", "2i", 0.403, 0.3007, 0.5168], ["C", "2i", 0.4983, 0.0337, 0.1521], ["O", "2i", 0.043, 0.8948, 0.119], ["N", "2i", 0.1342, 0.7563, 0.2139], ["N", "2i", 0.1366, 0.3842, 0.888], ["N", "2i", 0.3547, 0.0128, 0.8957], ["H", "2i", 0.0096, 0.1801, 0.6079], ["H", "2i", 0.1367, 0.5803, 0.5589], ["H", "2i", 0.3113, 0.6594, 0.0611], ["H", "2i", 0.3569, 0.3078, 0.6166], ["H", "2i", 0.3816, 0.197, 0.5044], ["H", "2i", 0.4574, 0.414, 0.2247], ["H", "2i", 0.471, 0.7075, 0.5025], ["S", "2i", 0.1494, 0.7414, 0.804], ["S", "2i", 0.2868, 0.1043, 0.218]]}}, "notes_on_the_results": {"notes": ["DFT reaches this structure both by itself and after a learned potential has taken the relaxation's first steps. No distortion of lower symmetry was looked for, except any that an order of spins or orbitals brings, so the crystal may be unstable against one.", "The crystal's relaxation moved far from the starting structure.", "Its volume ends 7% smaller and its cell's c ends 7% longer than in the measured structure from which it began. The calculation leaves out thermal and zero-point expansion.", "Through its 2 O and 2 S, Co shares an edge with 1 Co. That count leaves out C and N.", "The strongest bonds, judged by their lengths, form layers, and the shortest contact between those is H–H at 2.37 Å. Between atoms other than H it is C–C at 3.27 Å.", "The formation energy is relative to ferromagnetic fcc Co (lower in r²SCAN+rVV10 than its usual form), graphite, O₂ molecules, N₂ molecules, H₂ molecules and orthorhombic S₈."]}, "run_times": {"relaxation_and_ground_state": ["The learned potential PET-OMat, first guess at the structure, which DFT may not use (44 atoms): 25 s on 4 vCPUs (AMD EPYC).", "r²SCAN+rVV10 single point, 30 runs: from 8 s (44 atoms, 12 k-points, light settings) to 76 s (44 atoms, 80 k-points, spin-polarised, light settings) on 16 vCPUs (AMD EPYC), summing to 13 min.", "r²SCAN+rVV10 relaxation, 9 runs (spin-polarised): from 16 s (44 atoms, 12 k-points, 2 steps) to 4.5 min (44 atoms, 3×3×3 k-mesh, 22 steps) on 16 vCPUs (AMD EPYC), summing to 12 min.", "r²SCAN+rVV10 single point with band energies, 2 runs (88 atoms, 40 k-points, spin-polarised): 1.8 min (bands at 38 k-points) and 2.3 min (bands at 17 k-points) on 16 vCPUs (AMD EPYC).", "Together these used 7.9 vCPU-hours."]}}